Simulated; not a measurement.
{"formula": "Ga2AlTe3", "space_group": "C2/m", "property": "phonon spectrum", "method": {"name": "harmonic phonons by finite displacements in r²SCAN+rVV10", "program": "The DFT code for the forces and phonopy 4.13 for the interpolation, with our own scripts for the force constants and sums", "known_error": "In our tests of r²SCAN on insulators without moments, the highest optical frequency at Γ, without any longitudinal shift, was typically 1.3% from the measured one (91 crystals) and the entropy at 298 K 1.2% (62), with nine in ten within about 6 and 4%, but one soft polar mode was 30% too low."}, "notes": ["The force constants are from frozen waves at 6 distinct wavevectors, on a superlattice that is at least 8 Å across.", "The LO–TO splitting is from Born charges and ε∞ found by perturbation theory with r²SCAN.", "The optical frequencies at Γ are without the shift of the longitudinal modes.", "The sums over the modes are given whether or not the crystal survives to each temperature, and leave out anharmonicity and thermal expansion.", "An instability between the calculated wavevectors could be missed, as could a weak one to a uniform strain.", "The Debye temperature is that of a Debye spectrum with the same mean frequency, and can lie far from the usual one, which rests on the sound waves.", "The dispersion's lines are in the reciprocal axes of the conventional cell, and run from Γ up to the wave that doubles the primitive cell. A point with * is interpolated, which is least sure for the lowest branches, and can make a real mode imaginary. At ζ = 0 the longitudinal modes have their shift for that direction. On a superlattice under 10 Å across, a low mode with * can be off by half or more, as one was in our test of HfVGe.", "Wavevectors q are in the reciprocal axes of the conventional cell.", "The values leave out spin–orbit coupling.", "The remaining notes are on the crystal's structure and ground state.", "The gap in r²SCAN+rVV10 is typically 20 to 30% too narrow, by our tests."], "caution": "Some of these results are doubtful; see the notes after them.", "structure": {"cell": {"a": 17.776, "b": 4.091, "c": 10.638, "beta": 106.62}, "sites": [["Ga", "4i", 0.0625, 0, 0.0847], ["Ga", "4i", 0.3576, 0, 0.5861], ["Al", "4i", 0.2568, 0, 0.7044], ["Te", "4i", 0.0433, 0, 0.3246], ["Te", "4i", 0.342, 0, 0.3282], ["Te", "4i", 0.3471, 0, 0.9498]], "relaxed_in": "r²SCAN+rVV10", "starting_structure": "a calculated one, made by putting other elements into a structure from the Materials Project or the Crystallography Open Database and relaxing it with the learned potential PET-OMat"}, "values": {"has_imaginary_modes": false, "highest_frequency_cm-1": 383, "optical_frequencies_at_gamma_cm-1": [42, 44, 44, 52, 52, 60, 66, 72, 72, 78, 90, 94, 110, 115, 117, 144, 159, 162, 165, 167, 167, 179, 182, 197, 208, 211, 268, 269, 269, 306, 314, 378, 379], "highest_longitudinal_frequency_at_gamma_cm-1": 382, "frequencies_at_zone_boundary_cm-1": {"q = (0, 0, 1/2)": [8, 21, 27, 32, 41, 46, 55, 62, 65, 65, 67, 72, 73, 90, 92, 110, 111, 120, 151, 159, 162, 165, 167, 168, 174, 186, 203, 207, 216, 268, 269, 269, 313, 313, 377, 378], "q = (1, 0, 0)": [16, 28, 30, 36, 46, 47, 54, 61, 63, 64, 65, 70, 74, 86, 90, 110, 111, 120, 150, 158, 162, 164, 167, 168, 174, 186, 197, 208, 215, 268, 268, 269, 306, 312, 378, 383], "q = (1, 0, 1/2)": [18, 23, 29, 47, 50, 50, 54, 56, 58, 66, 68, 70, 79, 81, 99, 106, 111, 115, 145, 158, 162, 164, 168, 168, 179, 182, 196, 207, 214, 268, 268, 269, 304, 312, 378, 378], "q = (1/2, 1/2, 0)": [45, 50, 54, 56, 60, 65, 68, 71, 74, 85, 86, 89, 91, 96, 97, 119, 124, 127, 139, 164, 167, 170, 172, 177, 178, 182, 182, 195, 197, 266, 292, 296, 306, 308, 364, 364], "q = (1/2, 1/2, 1/2)": [48, 51, 53, 57, 66, 68, 68, 72, 74, 83, 84, 89, 91, 95, 96, 118, 122, 126, 140, 164, 167, 170, 173, 176, 177, 182, 183, 195, 196, 266, 292, 296, 306, 307, 363, 363]}, "dispersion_cm-1": {"(ζ, 0, 0)": {"ζ = 0": [0, 0, 0, 42, 44, 44, 52, 52, 60, 66, 72, 72, 78, 90, 94, 110, 116, 117, 150, 159, 162, 165, 167, 167, 179, 182, 199, 208, 212, 268, 269, 269, 311, 314, 378, 382], "ζ = 1/2*": [13, 19, 24, 34, 41, 50, 54, 56, 61, 65, 69, 71, 76, 88, 92, 110, 113, 119, 150, 158, 162, 164, 167, 167, 176, 185, 198, 208, 213, 268, 268, 269, 309, 313, 378, 382], "ζ = 1": [16, 28, 30, 36, 46, 47, 54, 61, 63, 64, 65, 70, 74, 86, 90, 110, 111, 120, 150, 158, 162, 164, 167, 168, 174, 186, 197, 208, 215, 268, 268, 269, 306, 312, 378, 383]}, "(0, ζ, 0)": {"ζ = 0": [0, 0, 0, 42, 44, 44, 52, 52, 60, 66, 72, 72, 78, 90, 94, 110, 115, 117, 144, 159, 162, 165, 167, 179, 181, 182, 197, 208, 211, 269, 269, 283, 306, 314, 378, 379], "ζ = 1/2*": [50, 51, 51, 56, 59, 64, 71, 71, 73, 84, 87, 88, 91, 96, 97, 119, 123, 127, 139, 164, 167, 170, 172, 177, 178, 182, 182, 195, 197, 266, 292, 296, 307, 307, 364, 364], "ζ = 1": [16, 28, 30, 36, 46, 47, 54, 61, 63, 64, 65, 70, 74, 86, 90, 110, 111, 120, 150, 158, 162, 164, 167, 168, 174, 186, 197, 208, 215, 268, 268, 269, 306, 312, 378, 383]}, "(0, 0, ζ)": {"ζ = 0": [0, 0, 0, 42, 44, 44, 52, 52, 60, 66, 72, 72, 78, 90, 95, 110, 116, 117, 151, 159, 162, 165, 167, 167, 179, 182, 203, 208, 213, 268, 269, 269, 313, 314, 378, 380], "ζ = 1/4*": [8, 13, 27, 32, 39, 47, 54, 57, 61, 65, 72, 72, 76, 89, 93, 110, 113, 119, 151, 159, 162, 165, 167, 168, 176, 185, 203, 207, 215, 268, 269, 269, 313, 314, 378, 379], "ζ = 1/2": [8, 21, 27, 32, 41, 46, 55, 62, 65, 65, 67, 72, 73, 90, 92, 110, 111, 120, 151, 159, 162, 165, 167, 168, 174, 186, 203, 207, 216, 268, 269, 269, 313, 313, 377, 378]}}, "density_of_states": {"bin_width_cm-1": 20, "percent_of_modes": [1, 4, 12, 13, 12, 7, 3, 2, 16, 8, 3, 0, 0, 4, 4, 5, 0, 0, 5, 0]}, "mean_frequency_cm-1": 152, "mean_frequency_by_element_cm-1": {"Ga": 158, "Al": 282, "Te": 104}, "debye_temperature_of_the_mean_frequency_K": 291, "widest_gap_cm-1": 50, "branch_groups": [{"branches": 18, "range_cm-1": [0, 127], "kinetic_energy_percent": {"Te": 76, "Ga": 20}}, {"branches": 11, "range_cm-1": [138, 216], "kinetic_energy_percent": {"Ga": 62, "Te": 35}}, {"branches": 5, "range_cm-1": [266, 315], "kinetic_energy_percent": {"Al": 69, "Ga": 22}}, {"branches": 2, "range_cm-1": [363, 383], "kinetic_energy_percent": {"Al": 78, "Ga": 18}}], "zero_point_energy_meV_per_atom": 28.2, "vibrational_free_energy_meV_per_atom": {"50 K": 27, "100 K": 21, "200 K": -3, "298 K": -38, "600 K": -189, "1000 K": -449}, "vibrational_entropy_J_per_K_mol_atoms": {"50 K": 6.7, "100 K": 16.0, "200 K": 29.8, "298 K": 38.9, "600 K": 55.8, "1000 K": 68.4}, "isochoric_heat_capacity_J_per_K_mol_atoms": {"50 K": 10.0, "100 K": 17.0, "200 K": 22.1, "298 K": 23.5, "600 K": 24.6, "1000 K": 24.8}, "isochoric_specific_heat_at_298_K_J_per_g_K": 0.257, "mean_on_site_force_constant_N_per_m": {"Ga": 126, "Al": 140, "Te": 107}, "rms_displacement_along_one_axis_at_298_K_Å": {"Ga": 0.128, "Al": 0.123, "Te": 0.124}, "rms_displacement_along_one_axis_at_0_K_Å": {"Ga": 0.047, "Al": 0.056, "Te": 0.042}, "rms_displacement_by_axis_at_298_K_Å": {"Ga": {"a": 0.139, "b": 0.121, "c": 0.132}, "Al": {"a": 0.128, "b": 0.118, "c": 0.126}, "Te": {"a": 0.135, "b": 0.111, "c": 0.126}}}, "ground_state": {"method": "r²SCAN+rVV10", "program": "dft", "energy_above_hull_meV_per_atom": 0, "magnetic_order": "none"}, "notes_on_the_results": {"notes": ["The zone's boundary is listed only where a wave doubles the cell. The softest mode there has 73% of its kinetic energy on Te and 25% on Ga.", "The displacements are rough, since they rest on long waves that slide layers, chains or molecules past one another."]}, "run_times": {"this_property": ["r²SCAN+rVV10 single point (12 atoms, 80 k-points): 25 s on 4 vCPUs (AMD EPYC).", "r²SCAN+rVV10 single point, 96 runs: from 10 s (12 atoms, 80 k-points) to 37 s (24 atoms, 40 k-points) on 16 vCPUs (AMD EPYC), summing to 40 min.", "r²SCAN DFPT permittivity and Born charges with their ground state (12 atoms, 60 k-points, further k-points of its own for the field's response): 7.9 min on 4 vCPUs (Intel Xeon Platinum 8124M).", "phonopy, phonon spectrum and thermal properties from given force constants (12 atoms): 3 s on 4 vCPUs (AMD EPYC).", "phonopy, phonon density of states from given force constants (12 atoms): 2 s on 4 vCPUs (AMD EPYC).", "phonopy, phonon dispersion from given force constants (12 atoms): 1 s on 4 vCPUs (AMD EPYC).", "Together these used 11 vCPU-hours."]}}